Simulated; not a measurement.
{"formula": "ScIr2", "space_group": "Fd-3m", "property": "relaxed structure and ground state", "method": {"name": "r²SCAN", "program": "dft", "spin_orbit_shift_from": {"band gap": "r²SCAN+SOC", "formation energy": "r²SCAN+SOC"}, "in_general": "The crystal is relaxed with density functional theory in a plane-wave PAW code, using r²SCAN, a meta-GGA functional, with spin. DFT starts from a learned potential's guess (PET-MAD or PET-OMat) where that lies near the starting structure, and from the starting structure too where the guess goes far. A few collinear magnetic orders are tried wherever a moment survives, and the relaxation keeps the starting symmetry unless such an order lowers it. All this is at 0 K, for perfectly ordered crystals, without zero-point energy, spin–orbit coupling, a Hubbard U or long-range dispersion forces."}, "structure": {"origin_choice": 2, "cell": {"a": 7.359}, "sites": [["Sc", "8a", 0.125, 0.125, 0.125], ["Ir", "16d", 0.5, 0.5, 0.5]], "relaxed_in": "r²SCAN", "starting_structure": "a measured one from the Crystallography Open Database", "before_relaxation": {"space_group": "Fd-3m", "origin_choice": 2, "cell": {"a": 7.348}, "sites": [["Sc", "8a", 0.125, 0.125, 0.125], ["Ir", "16d", 0.5, 0.5, 0.5]]}}, "values": {"volume_Å3_per_atom": 16.6, "density_g_per_cm3": 14.32, "formation_energy_eV_per_atom": -0.811, "cohesive_energy_eV_per_atom": 6.9, "band_gap_eV": 0.0, "formation_energy_with_spin_orbit_eV_per_atom": -0.825, "band_gap_with_spin_orbit_eV": 0.0, "magnetic_order": "none"}, "measured": ["Measured at an unlisted temperature: a = 7.348 Å (Compton and Matthias, Acta Crystallographica 12, 651, 1959; COD 2310175). The relaxed volume is 0.5% larger."], "notes_on_the_results": {"notes": ["Relaxed ScIr₂: space group Fd-3m, 6 atoms in the primitive cell, 16.60 Å³ per atom, 14.32 g/cm³", "Neighbours: Sc has 12 Ir at 3.05 Å and 4 Sc at 3.19 Å. Ir has 6 Ir at 2.60 Å and 6 Sc at 3.05 Å [icosahedron].", "Formation energy: −0.811 eV per atom, from hcp Sc (space group P6_3/mmc, ferromagnetic in r²SCAN, unlike the real metal; the moments lower it by about 40 meV per atom) and fcc Ir (space group Fm-3m).", "Cohesive energy: 6.90 eV per atom, from free atoms. The elements' own are Sc 4.03, Ir 7.12. The calculated values leave out spin–orbit coupling, which lowers the cohesive energy of this crystal by 0.48 eV per atom, to 6.42. That estimate combines the change in its formation energy with those in the elements' own cohesive energies.", "Magnetism: no moments. No lower state came from starting with parallel spins.", "Band gap (r²SCAN): none, so it is a metal. The density of states at the Fermi level, averaged over about 0.1 eV, is 0.61 per eV per atom.", "In r²SCAN it is a metal with spin–orbit coupling and without it. The coupling raises the density of states at the Fermi level by 0.09 per eV per atom, to 0.70.", "In r²SCAN the coupling lowers the formation energy by 0.014 eV per atom, to −0.825."]}, "run_times": {"this_calculation": ["r²SCAN single point, 5 runs (6 atoms): from 3 s (7×7×7 k-mesh, light settings) to 6 s (1,024 k-points) on 4 vCPUs (AMD EPYC), summing to 22 s.", "r²SCAN relaxation (6 atoms, 7×7×7 k-mesh, 4 steps): 5 s on 4 vCPUs (AMD EPYC).", "r²SCAN single point with band energies (6 atoms, 432 k-points, bands at 96 k-points): 6 s on 4 vCPUs (AMD EPYC).", "r²SCAN single point with density of states (6 atoms, 6×6×6 k-mesh, 12×12×12 k-mesh for the density of states): 5 s on 4 vCPUs (AMD EPYC).", "r²SCAN+SOC single point with density of states (6 atoms, 6×6×6 k-mesh, 12×12×12 k-mesh for the density of states): 7 s on 16 vCPUs (AMD EPYC).", "Together these used 4.4 vCPU-minutes."]}}